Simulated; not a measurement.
{"formula": "La2Pt4Si3Sb", "space_group": "P-4m2", "property": "Bader charges", "method": {"name": "r²SCAN, with Bader's analysis of the density", "program": "our DFT code", "known_error": "In our tests on over 100 crystals, our DFT code's and VASP's mean charges of an element differed by 0.01 e in the median, and by about 0.3 e at most, in perchlorates, where our DFT code's match a calculation with all the electrons."}, "notes": ["Sites are numbered by element in the order of the structure's list, and are given only where an element's atoms differ by 0.05 e or more.", "A Bader charge is not an oxidation state: in a salt it's usually smaller, and in an alloy it also counts how the atoms share the space.", "Our own script averages the atoms' charges, and gives any maximum of the density on a bond between two like atoms of a non-metal or metalloid to those atoms.", "Electrons between the atoms, as in an electride, count as an atom's unless the density has a maximum there.", "The values leave out spin–orbit coupling."], "values": {"mean_charges_e": {"La": 1.65, "Pt": -1.38, "Si": 0.6, "Sb": 0.43}, "charges_of_unlike_sites_e": {"Pt1": -1.26, "Pt2": -1.25, "Pt3": -1.51, "Si1": 0.36, "Si2": 0.72}, "mean_basin_volumes_Å3": {"La": 20.6, "Pt": 23.3, "Si": 13.7, "Sb": 19.1}}, "structure": {"cell": {"a": 4.394, "c": 10.077}, "sites": [["La", "2g", 0, 0.5, 0.2428], ["Pt", "1a", 0, 0, 0], ["Pt", "1b", 0.5, 0.5, 0], ["Pt", "2g", 0, 0.5, 0.6382], ["Si", "1c", 0.5, 0.5, 0.5], ["Si", "2g", 0, 0.5, 0.8792], ["Sb", "1d", 0, 0, 0.5]], "relaxed_in": "r²SCAN", "starting_structure": "a calculated one from the Alexandria database"}, "ground_state": {"method": "r²SCAN", "program": "our DFT code", "energy_above_hull_meV_per_atom": 83, "magnetic_order": "none"}, "run_times": {"this_property": ["Our DFT code, r²SCAN single point with Bader charges (10 atoms, 432 k-points): 45 s on 4 vCPUs (AMD EPYC)."]}}